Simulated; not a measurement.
{"formula": "TmAlS3", "space_group": "Ama2", "property": "band gap", "method": {"name": "HSE06, without phonons or spin–orbit coupling", "program": "our DFT code", "known_error": "In our tests on six semiconductors with 4f electrons in the core, HSE06's gap was narrower than the measured one, mostly an edge of absorption, by 0.35 eV on average and by up to 0.6."}, "notes": ["Real 4f levels can lie within the gap, and absorb light below it.", "Coordinates of k are in the reciprocal axes of the conventional cell.", "The remaining notes are on the crystal's structure and ground state.", "Tm is calculated as trivalent, with its 4f electrons held in the core, so their moment and levels are left out. Its PAW file is pslibrary's, regenerated with an added f projector that was set by agreement with VASP.", "Tm's empty 4f level may really lie below the conduction band, and narrow the gap."], "structure": {"cell": {"a": 3.821, "b": 20.634, "c": 6.253}, "sites": [["Tm", "4b", 0.25, 0.1707, 0], ["Al", "4b", 0.25, 0.3813, 0.0664], ["S", "4b", 0.25, 0.0744, 0.706], ["S", "4b", 0.25, 0.2816, 0.2323], ["S", "4b", 0.25, 0.3869, 0.7137]], "relaxed_in": "r²SCAN+rVV10", "starting_structure": "a calculated one from the Alexandria database"}, "values": {"band_gap_eV": 3.39, "gap_type": "direct", "valence_top_at": "Γ", "conduction_bottom_at": "Γ", "least_direct_gap_eV": 3.39}, "ground_state": {"method": "r²SCAN+rVV10", "program": "our DFT code", "energy_above_hull_meV_per_atom": 36, "band_gap_eV": 2.8, "magnetic_order_without_4f_moments": "none"}, "repeats": [{"of": "relaxation and ground state", "report": ["VASP relaxed TmAlS₃ again in r²SCAN+rVV10, from our DFT code's structure but with its own starting spins, with VASP's own PAW files and energies of the elements. Our DFT code's values are in brackets.", "It has space group Ama2, with a = 3.821 Å (3.821 Å), b = 20.606 Å (20.634 Å), c = 6.253 Å (6.253 Å), and no atom shifted by more than 0.005 Å within the cell.", "Formation energy: −1.806 eV per atom (−1.805).", "Volume: 24.61 Å³ per atom (24.65).", "Gap in HSE06: 3.36 eV (3.39).", "Gap in r²SCAN+rVV10: 2.81 eV (2.80).", "For the gap, VASP ran HSE06 on a coarse k-mesh. Its gap is corrected by the change in our DFT code's from that mesh to the ground state's, which is under 0.01 eV.", "VASP holds the 4f electrons of Tm in the core too. The f projector that our DFT code uses there was set by agreement with VASP, so this repeat isn't wholly independent."], "run_times": {"this_calculation": ["The learned potential PET-OMat, finite-difference Hessian to precondition DFT's relaxation, 2 runs (10 atoms): 14 to 15 s each on 4 vCPUs (Intel Xeon).", "Our DFT code, HSE06 single point with band energies (10 atoms, 12 k-points, bands at 2 k-points): 36 s on 16 vCPUs (Intel Xeon)."]}}], "notes_on_the_results": {"notes": ["The valence bands are as high at a point near k = (0, 0, 0.17), to within 0.01 eV."]}, "run_times": {"this_property": ["Our DFT code, HSE06 single point with band energies (10 atoms, 48 k-points, bands at 3 k-points): 80 s on 16 vCPUs (Intel Xeon)."]}}